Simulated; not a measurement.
{"formula": "Sr2Pd3Al5", "space_group": "Ibam", "property": "orbital make-up of the electronic states", "method": {"name": "r²SCAN, with Löwdin's projections of the states", "program": "our DFT code", "known_error": "In our tests on 61 crystals, our DFT code and VASP agreed within 0.05 eV on a centre and 1 point on a share nine times in ten, but another choice of orbitals often changes a share by 10 to 60% of itself, and typically moves a centre by 0.1 eV, or by 0.3 for an early metal's d and 0.7 for a metal's p."}, "notes": ["Our DFT code projects the states on free atoms' orbitals, made orthogonal by Löwdin's method, and our own script averages over energy, so counts and shares are approximate.", "A shell's centre is the mean energy of the middle 80% of its filled states, over all its element's atoms, and its marks are the means around their 10% and 90% points. Its count includes its share of the bonds, so a formally empty shell has one too.", "Energies are from the Fermi level, and states are counted down to −12 eV, or −17 for Al 3p. A shell may have gaps between its marks, so its centre is a mean and needn't be a level. Weight in a distant band can pull a mark far out, and the centre too.", "Densities of states are of both spins, and are converged to about 5%, except beside narrow peaks and in dips. Those at the Fermi level are averaged over about 0.1 eV, so beside a steep edge they take in its tail.", "The rest of the states lies in shells that aren't named, such as most elements' outer s, or in no orbital, as between the atoms. Most metals' empty p shells aren't projected on, so their neighbours' counts and shares take in part of that weight.", "The empty d shell of Sr is projected on for the shares, and not for the counts.", "The d shell of Sr is wide enough to take in part of the neighbours' states, so its weight at the Fermi level can be too high."], "structure": {"cell": {"a": 10.625, "b": 12.697, "c": 6}, "sites": [["Sr", "8j", 0.2301, 0.362, 0], ["Pd", "4a", 0, 0, 0.25], ["Pd", "8j", 0.1038, 0.6355, 0], ["Al", "4b", 0.5, 0, 0.25], ["Al", "8g", 0, 0.2209, 0.25], ["Al", "8j", 0.1537, 0.0979, 0]], "relaxed_in": "r²SCAN", "starting_structure": "a calculated one from the Alexandria database"}, "values": {"filled_shells": {"Pd 4d": {"electrons_per_atom": 9.4, "centre_eV": -3.57, "lower_mark_eV": -4.7, "upper_mark_eV": -2.4}, "Al 3p": {"electrons_per_atom": 2.3, "centre_eV": -2.62, "lower_mark_eV": -6.0, "upper_mark_eV": -0.4}}, "states_at_the_fermi_level_per_eV_per_atom": 0.42, "mean_states_per_eV_per_atom_in_ranges_from_the_fermi_level": {"−1.5 to 0 eV": 0.47, "−0.3 to 0 eV": 0.42, "0 to 0.3 eV": 0.45, "0 to 1.5 eV": 0.39}, "shares_at_the_fermi_level_percent": {"Al 3p": 51, "Sr 4d": 22, "Pd 4d": 14, "the rest": 13}, "states_at_the_fermi_level_per_eV_per_atom_of_its_element": {"Sr 4d": 0.47, "Pd 4d": 0.2, "Al 3p": 0.43}}, "ground_state": {"method": "r²SCAN", "program": "our DFT code", "energy_above_hull_meV_per_atom": 61, "magnetic_order": "none"}, "notes_on_the_results": {"notes": ["Within 1.5 eV of the Fermi level the density of states, per eV and atom and averaged over about 0.1 eV, is highest (0.54) at −0.80 eV. Within 1.5 eV of the Fermi level it is lowest (0.28) at the upper end of that range."]}, "run_times": {"this_property": ["Our DFT code, r²SCAN single point with density of states, 2 runs (20 atoms, 7×7×7 k-mesh, 13×13×13 k-mesh for the density of states): 1.7 to 1.9 min each on 16 vCPUs (AMD EPYC).", "Of these, the runs added for the analysis of the shells (methods run: r²SCAN) used 30 vCPU-minutes.", "Of these, the runs added for the analysis of the Fermi level (methods run: r²SCAN) used 27 vCPU-minutes.", "A calculation may also rest on runs that weren't added for it."]}}